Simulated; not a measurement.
{"formula": "Na2BaMg(PO4)2", "space_group": "P-3", "property": "band gap", "method": {"name": "HSE06, without phonons or spin–orbit coupling, but for the values that name the coupling", "program": "dft"}, "notes": ["HSE06's band edges were sought on its k-mesh, at points where the ground state's bands lie at or near their edges, and where its own levels pointed to a narrower gap. So a place that symmetry doesn't fix is usually taken from those bands, and is only rough.", "Coordinates of k are in the reciprocal axes of the conventional cell."], "values": {"band_gap_eV": 7.09, "gap_type": "indirect", "valence_top_at": "near k = (0.66, −0.33, 0.04)", "conduction_bottom_at": "Γ", "least_direct_gap_eV": 7.37, "least_direct_gap_at": "near k = (0, 0, 0.06)", "band_gap_with_spin_orbit_eV": 7.09}, "structure": {"cell": {"a": 5.299, "c": 6.966}, "sites": [["Na", "2d", "1/3", "2/3", 0.3203], ["Ba", "1a", 0, 0, 0], ["Mg", "1b", 0, 0, 0.5], ["P", "2d", "1/3", "2/3", 0.7563], ["O", "2d", "1/3", "2/3", 0.9754], ["O", "6g", 0.1282, 0.3565, 0.678]], "relaxed_in": "r²SCAN", "starting_structure": "a measured one from the Crystallography Open Database"}, "ground_state": {"method": "r²SCAN", "program": "dft", "energy_above_hull_meV_per_atom": 0, "band_gap_eV": 6.06, "magnetic_order": "none"}, "notes_on_the_results": {"notes": ["Spin–orbit coupling doesn't change the gap in r²SCAN on this structure, and so is taken not to change HSE06's."], "on_the_method": {"known_error": "In our tests on 19 crystals other than halides to which it gave over 6 eV, HSE06 missed the measured gap, mostly an edge of absorption, by 0.65 eV on average, and was usually too narrow."}}, "run_times": {"this_property": ["HSE06 single point with band energies (14 atoms, 36 k-points, bands at 4 k-points): 18 s on 16 vCPUs (AMD EPYC).", "r²SCAN+SOC single point with band energies (14 atoms, 72 k-points, with a search for the band edges over many further k-points): 13 s on 16 vCPUs (AMD EPYC).", "Together these used 8.3 vCPU-minutes.", "Of these, the runs added for a study of the band edges with spin–orbit coupling (methods run: r²SCAN+SOC) used 3.5 vCPU-minutes.", "A calculation may also rest on runs that weren't added for it."]}}